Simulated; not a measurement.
{"formula": "Y3BiS6", "space_group": "P2_1/m", "property": "dielectric response", "method": {"name": "r²SCAN perturbation theory, at 0 K", "program": "dft", "known_error": "In our tests of r²SCAN on salts of Pb or Bi, without spin–orbit coupling, no electronic permittivity under 10 was compared with a measurement."}, "notes": ["The indices and the reflectance, at normal incidence, hold well below the gap and above the vibrations, and the polarisability is by Clausius and Mossotti's relation. A single permittivity is a mean over directions, and the single index and the reflectance follow from the mean electronic permittivity. The principal indices are listed lowest first, and the birefringence is their spread.", "Tensors have x along a and y in the plane of a and b, and a Born tensor is that of the atom at its site's listed position, with a row for each direction of the field. An element's sites are numbered in the structure's order.", "The listed frequencies are harmonic, at Γ and transverse, with each degenerate set given once, and a negative one is imaginary. Stability away from Γ wasn't calculated.", "The remaining notes are on the crystal's structure and ground state.", "Without spin–orbit coupling, the gap in r²SCAN of a compound of Pb, Bi or Po can be far wider than the real one, as it is in PbTe and Bi₂Te₃.", "With spin–orbit coupling a gap in r²SCAN is usually too narrow, so it needn't be nearer the real one than the gap without."], "caution": "Some of these results are doubtful; see the notes after them.", "structure": {"cell": {"a": 11.159, "b": 4.013, "c": 11.349, "beta": 108.99}, "sites": [["Y", "2e", 0.0684, 0.25, 0.1665], ["Y", "2e", 0.3387, 0.25, 0.9179], ["Y", "2e", 0.8288, 0.25, 0.5026], ["Bi", "2e", 0.472, 0.25, 0.3146], ["S", "2e", 0.0188, 0.25, 0.3855], ["S", "2e", 0.1027, 0.25, 0.9366], ["S", "2e", 0.3868, 0.25, 0.5341], ["S", "2e", 0.581, 0.25, 0.9098], ["S", "2e", 0.6949, 0.25, 0.2535], ["S", "2e", 0.7668, 0.25, 0.7218]], "relaxed_in": "r²SCAN", "starting_structure": "a calculated one from the Alexandria database"}, "values": {"static_permittivity": null, "electronic_permittivity": 7.45, "ionic_permittivity": null, "refractive_index": 2.73, "principal_refractive_indices": [2.62, 2.78, 2.786], "birefringence": 0.166, "reflectance_below_the_gap": 0.215, "electronic_polarisability_Å3_per_formula_unit": 39.2, "static_permittivity_tensor": null, "electronic_permittivity_tensor": [[7.12, 0, -0.4], [0, 7.73, 0], [-0.4, 0, 7.51]], "born_charges_e": [{"site": "Y1", "mean": 4.08, "tensor": [[3.27, 0, 0.56], [0, 4.25, 0], [0.3, 0, 4.72]]}, {"site": "Y2", "mean": 4.09, "tensor": [[3.92, 0, -0.76], [0, 4.2, 0], [-0.17, 0, 4.13]]}, {"site": "Y3", "mean": 3.74, "tensor": [[4.3, 0, 0.08], [0, 3.66, 0], [0.33, 0, 3.26]]}, {"site": "Bi", "mean": 5.2, "tensor": [[4.52, 0, -1.05], [0, 5.89, 0], [-1.17, 0, 5.18]]}, {"site": "S1", "mean": -2.52, "tensor": [[-2.89, 0, 0.46], [0, -2.45, 0], [0.35, 0, -2.23]]}, {"site": "S2", "mean": -2.84, "tensor": [[-3.48, 0, -0.1], [0, -2.36, 0], [-0.1, 0, -2.67]]}, {"site": "S3", "mean": -2.83, "tensor": [[-2.21, 0, 0.24], [0, -3.83, 0], [-0.12, 0, -2.44]]}, {"site": "S4", "mean": -3.09, "tensor": [[-1.87, 0, 0.38], [0, -3.53, 0], [0.14, 0, -3.87]]}, {"site": "S5", "mean": -2.79, "tensor": [[-2.47, 0, 0.72], [0, -2.34, 0], [0.78, 0, -3.56]]}, {"site": "S6", "mean": -3.04, "tensor": [[-3.09, 0, -0.53], [0, -3.5, 0], [-0.34, 0, -2.53]]}], "infrared_active_frequencies_cm-1": [-9, 42, 43, 67, 75, 101, 106, 139, 158, 162, 166, 192, 195, 203, 210, 215, 218, 223, 228, 233, 246, 248, 271, 287, 295, 304, 324], "permittivity_that_each_adds": null, "other_optical_frequencies_cm-1": [9, 46, 73, 79, 87, 90, 94, 96, 123, 148, 150, 179, 195, 198, 205, 210, 214, 216, 222, 224, 228, 228, 241, 246, 265, 273, 284, 296, 329, 335], "highest_polar_longitudinal_frequency_cm-1": 349}, "ground_state": {"method": "r²SCAN", "program": "dft", "energy_above_hull_meV_per_atom": 24, "magnetic_order": "none"}, "notes_on_the_results": {"notes": ["The static permittivity is too unsure to count as a result. A polar vibration, at 9i cm⁻¹, is too near zero to tell whether the crystal would distort, since for such a vibration a real frequency under 20 cm⁻¹ can't be told from an imaginary one. From the electrons and the real vibrations alone, the static permittivity would be 28.8 along b, and from 18.1 to 43.5 in the plane of a and c, with a mean of 30.1. That leaves out a polar vibration that came out imaginary or at zero, so a real crystal's value may be far higher for a field along that vibration's dipole.", "The lowest optical vibration's kinetic energy is 64% Bi, 22% Y and 14% S, and the highest one's 91% S.", "By site, the lowest vibration's kinetic energy is 64% Bi and 12% Y1.", "The structure's symmetry forbids piezoelectricity."]}, "run_times": {"this_property": ["r²SCAN DFPT Γ-point phonons, permittivity and Born charges with their ground state (20 atoms, 36 k-points, further k-points of its own for the field's response): 94 s on 16 vCPUs (Intel Xeon).", "r²SCAN DFPT Γ-point phonons with their ground state (20 atoms, 120 k-points): 7 s on one H100 GPU.", "Together these used 25 vCPU-minutes and 7 s of an H100."]}}